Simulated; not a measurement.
{"formula": "ZrNi2Ga3", "space_group": "P6/mmm", "property": "relaxed structure and formation energy", "method": {"name": "r²SCAN", "program": "dft", "known_error": "On alloys and other crystals with few anions or none in our tests, it missed measured formation enthalpies by 0.05 eV per atom and volumes by 1.5% on average. Its competing phases and elements may have used any of our builds. Put on one zero, their energies agreed within 0.13 meV per atom in nine of ten, but about one magnetic run in fifty ended in another state."}, "notes": ["A learned potential took the relaxation's first steps, and DFT finished it. No distortion of lower symmetry was looked for, except any that an order of spins or orbitals brings, so the crystal may be unstable against one.", "The hull is built from a list of measured and predicted phases of these elements, in the same method. Most of those were relaxed by a learned potential and then loosely by DFT, which in a few left the potential's cell as it was.", "In our tests the cohesive energies of 22 transition metals missed by 0.4 eV per atom on average, and a compound carries its elements' errors in proportion.", "The states at the Fermi level are averaged over about 0.1 eV.", "The formation energy is relative to ω-Zr (lower in r²SCAN than its usual form), ferromagnetic fcc Ni and α-Ga.", "Our list of phases has no other structure of this formula, so none was compared."], "structure": {"cell": {"a": 5.046, "c": 3.911}, "sites": [["Zr", "1a", 0, 0, 0], ["Ni", "2c", "1/3", "2/3", 0], ["Ga", "3g", 0.5, 0, 0.5]], "relaxed_in": "r²SCAN", "before_relaxation": {"source": "a calculated one from the Alexandria database", "space_group": "P6/mmm", "cell": {"a": 5.1, "c": 3.957}, "sites": [["Zr", "1a", 0, 0, 0], ["Ni", "2c", "1/3", "2/3", 0], ["Ga", "3g", 0.5, 0, 0.5]]}}, "values": {"formation_energy_eV_per_atom": -0.511, "energy_above_hull_meV_per_atom": 54, "cohesive_energy_eV_per_atom": 4.43, "band_gap_eV": 0.0, "states_at_fermi_level_per_eV_per_atom": 0.36, "unenhanced_sommerfeld_coefficient_mJ_per_K2_per_mol_of_atoms": 0.86, "density_g_per_cm3": 8.05, "volume_Å3_per_atom": 14.37, "magnetic_order": "none", "dimensions_of_bonding": 3, "is_polar": false, "nearest_neighbours_Å": {"Ni–Ga": 2.44, "Zr–Ni": 2.91}, "neighbours": {"Zr": "6 Ni at 2.91 Å and 12 Ga at 3.19 Å", "Ni": "6 Ga at 2.44 Å, 3 Zr at 2.91 Å and 3 Ni at 2.91 Å", "Ga": "4 Ni at 2.44 Å, 4 Ga at 2.52 Å and 4 Zr at 3.19 Å [icosahedron]"}, "shortest_distances_of_other_pairs_Å": {"Zr–Zr": 3.91}, "lowest_mixture_of_other_formulas": [{"formula": "ZrNiGa2", "space_group": "Cmcm", "share_of_atoms": 0.556, "formation_energy_eV_per_atom": -0.641, "structure_is_from": "Alexandria"}, {"formula": "Ni2Ga3", "space_group": "P-3m1", "share_of_atoms": 0.278, "formation_energy_eV_per_atom": -0.426, "structure_is_from": "the Materials Project"}, {"formula": "ZrNi3Ga2", "space_group": "P6_3/mmc", "share_of_atoms": 0.167, "formation_energy_eV_per_atom": -0.537, "structure_is_from": "OQMD"}], "energy_above_that_mixture_meV_per_atom": 54}, "notes_on_the_results": {"notes": ["No lower state came from starting with parallel spins."]}, "run_times": {"relaxation_and_ground_state": ["The learned potential PET-OMat, first guess at the structure, which DFT may not use (6 atoms): 11 s on 4 vCPUs (AMD EPYC).", "r²SCAN single point, 5 runs (6 atoms): from 5 s (441 k-points, light settings) to 11 s (1,300 k-points) on 4 vCPUs (AMD EPYC), summing to 44 s.", "r²SCAN relaxation (6 atoms, 640 k-points, 5 steps): 14 s on 4 vCPUs (AMD EPYC).", "r²SCAN relaxation (6 atoms, 1,300 k-points, 4 steps): 7 s on 16 vCPUs (AMD EPYC).", "r²SCAN single point with band energies (6 atoms, 640 k-points, bands at 213 k-points): 13 s on 4 vCPUs (AMD EPYC).", "Together these used 7.3 vCPU-minutes."]}}